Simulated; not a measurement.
{"series": "The resistivity of foreign atoms on the Ca site of Al4Ca", "what_changes": "the foreign element", "about": "These values are gathered from the members' own records, and the series may have further members that aren't given here. A pair of members is compared in the methods that have both. The methods disagree on it if two put it in opposite orders, each by more than any stated margin, and it's otherwise too close to tell if one is within that margin. Signs are counted likewise. A percentage is null where the mean size is within the margin. Agreement between methods doesn't show that they're right.", "quantities": [{"quantity": "the added resistivity in the dilute limit, in µΩ·cm per at.%, as a mean over directions", "methods_and_checks": ["The cold residual resistivity of a lone relaxed defect, by plane-wave PAW DFT, with no spin–orbit coupling. This method passed its lab check on elemental metals. The main method differed from the measured residual resistivities of 67 solutes and vacancies, in 12 elemental metals, by 30% on average, where our limit for passing is 35%. The 6 vacancies were off by a factor of 1.6 on average (5 too high), and the 12 solutes in cobalt by a factor of 1.6 on average (11 too low). The worst was a magnetic solute, too low by a factor of 4.9 in r²SCAN, but within a quarter in three other functionals. The main method differed from 6 less certain values, among them Ru's only two, by a factor of 2.3 on average. We found no measurement for Rh, Ir or a compound."], "members": [{"member": "C begun on the Ca site, with a host atom displaced", "note": "A host atom has moved 3.67 Å from its site, so the name says only how the defect began, and the method is less reliable for it. Even the large cell's outer half moves by 0.04 Å (rms), where under 0.01 is usual, so the defect's resistivity and energy may depend on the cell.", "r²SCAN": 84.3, "PBEsol": 69.0, "RPBE": 76.6, "LAK": 88.1}, {"member": "N beside a vacancy on the Ca site", "note": "In r²SCAN it lies 0.2 eV above two separate defects, N between the sites and a vacancy on the Ca site, so it's probably only metastable against parting into those.", "r²SCAN": 41.4, "PBEsol": 34.8, "RPBE": 38.2, "LAK": 43.1}, {"member": "O beside a vacancy on the Ca site", "r²SCAN": 39.4, "PBEsol": 32.7, "RPBE": 35.9, "LAK": 40.9}, {"member": "Cl", "note": "Another form lies within 0.04 eV, and may be the real one.", "r²SCAN": 10.3, "PBEsol": 8.67, "RPBE": 9.29, "LAK": 11.0}], "agreement": {"margin": 0.1, "all methods": {"on_each_member's_sign": {"agree": 4, "disagree": 0}, "on_each_pair's_order": {"agree": 6, "disagree": 0}}, "PBEsol against r²SCAN": {"on_each_member's_sign": {"agree": 4, "disagree": 0}, "on_each_pair's_order": {"agree": 6, "disagree": 0}, "mean_difference": -7.56, "mean_absolute_difference_as_percent_of_the_mean_size": 17.2, "mean_absolute_difference_in_changes_between_members_as_percent_of_their_mean_size": 18.4}, "RPBE against r²SCAN": {"on_each_member's_sign": {"agree": 4, "disagree": 0}, "on_each_pair's_order": {"agree": 6, "disagree": 0}, "mean_difference": -3.85, "mean_absolute_difference_as_percent_of_the_mean_size": 8.8, "mean_absolute_difference_in_changes_between_members_as_percent_of_their_mean_size": 9.1}, "LAK against r²SCAN": {"on_each_member's_sign": {"agree": 4, "disagree": 0}, "on_each_pair's_order": {"agree": 6, "disagree": 0}, "mean_difference": 1.92, "mean_absolute_difference_as_percent_of_the_mean_size": 4.4, "mean_absolute_difference_in_changes_between_members_as_percent_of_their_mean_size": 4.2}}}]}